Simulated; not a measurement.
{"formula": "LiZr3In4", "space_group": "P4/mmm", "property": "orbital make-up of the electronic states", "method": {"name": "r²SCAN, with Löwdin's projections of the states", "program": "our DFT code", "known_error": "In our tests on 61 crystals, our DFT code and VASP agreed within 0.05 eV on a centre and 1 point on a share nine times in ten, but another choice of orbitals often changes a share by 10 to 60% of itself, and typically moves a centre by 0.1 eV, or by 0.3 for an early metal's d and 0.7 for a metal's p."}, "notes": ["Our DFT code projects the states on free atoms' orbitals, made orthogonal by Löwdin's method, and our own script averages over energy, so counts and shares are approximate.", "A shell's centre is the mean energy of the middle 80% of its filled states, over all its element's atoms, and its marks are the means around their 10% and 90% points. Its count includes its share of the bonds, so a formally empty shell has one too.", "Energies are from the Fermi level, and states are counted down to −17 eV. A shell may have gaps between its marks, so its centre is a mean and needn't be a level. Weight in a distant band can pull a mark far out, and the centre too.", "Densities of states are of both spins, and are converged to about 5%, except beside narrow peaks and in dips. Those at the Fermi level are averaged over about 0.1 eV, so beside a steep edge they take in its tail.", "The rest of the states lies in shells that aren't named, such as most elements' outer s, or in no orbital, as between the atoms. Most metals' empty p shells aren't projected on, so their neighbours' counts and shares take in part of that weight.", "These states are calculated without spin–orbit coupling, which would split In 5p."], "structure": {"cell": {"a": 3.217, "c": 16.198}, "sites": [["Li", "1a", 0, 0, 0], ["Zr", "1b", 0, 0, 0.5], ["Zr", "2g", 0, 0, 0.2347], ["In", "2h", 0.5, 0.5, 0.1041], ["In", "2h", 0.5, 0.5, 0.3675]], "relaxed_in": "r²SCAN", "starting_structure": "a calculated one from the Alexandria database"}, "values": {"filled_shells": {"Zr 4d": {"electrons_per_atom": 3.1, "centre_eV": -1.59, "lower_mark_eV": -4.8, "upper_mark_eV": -0.3}, "In 5s": {"electrons_per_atom": 1.1, "centre_eV": -6.05, "lower_mark_eV": -8.1, "upper_mark_eV": -2.8}, "In 5p": {"electrons_per_atom": 2.3, "centre_eV": -2.74, "lower_mark_eV": -6.5, "upper_mark_eV": -0.8}}, "states_at_the_fermi_level_per_eV_per_atom": 0.49, "mean_states_per_eV_per_atom_in_ranges_from_the_fermi_level": {"−1.5 to 0 eV": 0.62, "−0.3 to 0 eV": 0.56, "0 to 0.3 eV": 0.44, "0 to 1.5 eV": 0.47}, "shares_at_the_fermi_level_percent": {"Zr 4d": 71, "In 5p": 21, "In 5s": 3, "the rest": 5}, "states_at_the_fermi_level_per_eV_per_atom_of_its_element": {"Zr 4d": 0.92, "In 5s": 0.03, "In 5p": 0.21}}, "ground_state": {"method": "r²SCAN", "program": "our DFT code", "energy_above_hull_meV_per_atom": 4, "magnetic_order": "none"}, "notes_on_the_results": {"notes": ["Within 1.5 eV of the Fermi level the density of states, per eV and atom and averaged over about 0.1 eV, is highest (0.81) at the upper end of that range. Within 1.5 eV of the Fermi level it is lowest (0.32) at +0.55 eV."]}, "run_times": {"this_property": ["Our DFT code, r²SCAN single point with density of states (8 atoms, 363 k-points, 1,600-point k-mesh for the density of states): 16 s on 16 vCPUs (Intel Xeon)."]}}